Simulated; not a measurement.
{"property": "adsorption energy", "adsorbate": "HF", "adsorbate_name": "hydrogen fluoride", "adsorbate_formula": "HF", "surface": "Ru(0001), with a full layer of H in fcc hollows", "series": ["Adsorption of the hydrides of C, N, O and F on Ru(0001), with a full layer of H in fcc hollows, changing the element", "Adsorption of the hydrogen halides on Ru(0001), with a full layer of H in fcc hollows, changing the halogen", "Adsorption of fluorinating gases on Ru(0001), with a full layer of H in fcc hollows, changing the gas", "Adsorption of HF on Ru(0001), changing how the surface is ended"], "definition": "The energy of the slab with one adsorbate, less those of the relaxed clean slab and the free adsorbate, so that a negative one means binding. It has no zero-point, thermal or spin–orbit term.", "method": "Plane-wave PAW DFT, with a dipole correction and Gaussian smearing of 0.2 eV, extrapolated to none. r²SCAN+rVV10 relaxed the slabs at a cutoff of 570 eV with a shifted 2×2 mesh, and their energies are single points with a shifted 3×3 mesh. rev-vdW-DF2 and vdW-DF2 each relaxed the lowest structure and its references again, with no search of its own (so a looser form may be lower in it) and with the slab scaled to its own lattice, at 510 eV (570 for vdW-DF2). The free adsorbate is in a box, at Γ with 0.01 eV of smearing. The DFT code's cutoffs are the middle of a smooth edge, and its single points have its search for lower electronic states. The slab's runs have no spin.", "slab": "The slab was cut from the bulk crystal, with 4 atomic layers. The lowest 2 are held at the bulk's places. Its cell has 64 Ru and 16 H, and one adsorbate on one side, which is 0.99 per nm².", "search": "The learned potential PET-MAD with D3 and another learned potential proposed poses from 208 starts and 24 further moves. DFT took a few steps in 10 trials, and went on to relax 4. The search was for the whole molecule, and didn't look for its reactions, whose products may lie much lower. Starts were put in contact, so a barrier may lie between the gas and a structure here.", "known_errors": "This sort of face wasn't checked against measurements. On others r²SCAN+rVV10 mostly bound small adsorbates too strongly, with mean errors of 23% for atoms, radicals and CO on bare metals, 31% for other molecules there and 41% on bare conducting compounds. Against the RPA on its own structures, on Cu, Ru, Mo and TiN, r²SCAN+rVV10 bound molecules more strongly by 0.42 eV on average (44%, in 38 cases), and atoms and radicals by 0.45 eV (12%, in 17). rev-vdW-DF2 did so by 21% and 13%. In 70 random cases, two searches that were at least as thorough as this one differed by over 0.05 eV in five (by up to 1.2 eV, or about 50%), and in a sixth only one of them found a minimum with the molecule whole. So a lower structure is missed in a few per cent or more. In 25 cases, 1.3 to 2 times the area moved the energy by 0.02 eV on average (1%), and 0.19 at most. On ten metallic faces two more held layers moved CO's and O's energies by 0.06 eV on average (2%), and by 0.13 at most.", "adsorption_energy_eV": {"r²SCAN+rVV10": -0.17, "rev-vdW-DF2": -0.13, "vdW-DF2": -0.13}, "agreement": "The 3 functionals agree on the sign. They span 0.04 eV, or 24% of r²SCAN+rVV10's value.", "in_r²SCAN+rVV10": {"geometry": {"about": "A bond here is a distance within 0.4 Å of the sum of two covalent radii, or 0.3 Å with H.", "binding": "No atom of it is within bonding distance of the surface, and it has no ordinary hydrogen bond.", "pair_that_comes_nearest_to_a_bond_ang": {"adsorbate H to surface Ru": 2.98}, "height_of_its_lowest_F_over_the_outermost_Ru_ang": 3.51, "its_most_changed_bonds_free_and_adsorbed_ang": {"F–H": [[0.921, 0.928]]}, "largest_move_in_the_slab_but_for_H_ang": {"Ru": 0.01}, "shortest_distance_to_its_periodic_images_ang": 10.72}, "parts_of_the_energy_eV": {"straining_the_slab": 0.0, "straining_the_adsorbate": 0.01, "joining_the_two_in_those_shapes": -0.18}, "rVV10's_term_within_the_whole_eV": -0.07, "bader_charges_e": {"net_on_the_adsorbate's_atoms": -0.04}, "dipole_of_the_free_adsorbate_debye": 1.79, "work_function_clean_and_covered_eV": [5.08, 5.73], "d_band_centre_of_the_clean_site_from_the_fermi_level_eV": {"Ru": -1.82}, "vibrations": {"about": "Harmonic and unscaled. The slab is fixed. Modes against the surface are rough, and those under 100 cm⁻¹ aren't listed.", "free_per_cm": [4092], "adsorbed_per_cm": [3919, 118, 114], "change_of_zero_point_energy_on_adsorption_eV": 0.01}, "structure": {"about": "In Å, from the slab's nearest atom, with z along the outward normal.", "cell_ang": [[10.788, 0.0, 0.0], [-5.394, 9.343, 0.0], [0.0, 0.0, 24.0]], "adsorbate": ["F 1.36 -0.81 2.48", "H 1.26 -0.76 1.56"], "nearest_atoms_of_the_slab": ["H 0.00 0.00 0.00", "H 1.35 -2.34 0.00", "H 2.71 0.00 0.00", "Ru 0.00 -1.56 -1.03", "Ru 1.35 0.78 -1.03", "Ru 2.70 -1.56 -1.03", "H -1.34 -2.33 0.01", "H 1.35 2.33 0.01", "H 4.05 -2.33 0.01", "Ru -1.35 0.78 -1.04"]}}, "as_the_other_functionals_relaxed_it": {"rev-vdW-DF2": {"lattice_longer_by_percent": 0.5, "distance_from_its_H_to_Ru_ang": 3.03}, "vdW-DF2": {"lattice_longer_by_percent": 3.6, "distance_from_its_H_to_H_ang": 1.92}}, "orbital_levels_from_the_vacuum_eV": {"about": "An empty level within 1.2 eV of the vacuum is left out.", "r²SCAN+rVV10": {"free_adsorbate": {"highest_filled": -10.07}}}, "runs_below": "They are those on the slab with its adsorbate, and any that ran out of memory. The references' had like inputs, and are left out with their warnings. The first steps were stopped after six on purpose, which the DFT code can call a failure.", "run_times": ["relaxations with a learned potential, and not DFT (82 atoms): 17 s on one shared H100.", "search for poses with the learned potential PET-MAD-S 1.6.0 and D3 (82 atoms): 359 s on 16 vCPUs (AMD EPYC).", "r²SCAN+rVV10 first steps from several poses in the DFT code, 3 runs (82 atoms): 440 to 839 s each on 8 vCPUs (AMD EPYC).", "r²SCAN+rVV10 relaxation, 2 runs (82 atoms): 94 to 300 s each on 8 vCPUs (AMD EPYC).", "r²SCAN+rVV10 forces at displaced structures, for vibrations, in the DFT code (82 atoms): 823 s on 8 vCPUs (AMD EPYC).", "r²SCAN+rVV10 single point, 3 runs (82 atoms): 363 to 440 s each on 8 vCPUs (AMD EPYC).", "rev-vdW-DF2 relaxation (82 atoms): 148 s on 8 vCPUs (AMD EPYC).", "rev-vdW-DF2 single point (82 atoms): 57 s on 8 vCPUs (AMD EPYC).", "vdW-DF2 relaxation (82 atoms): 401 s on 8 vCPUs (Intel Xeon).", "vdW-DF2 single point (82 atoms): 62 s on 8 vCPUs (AMD EPYC)."]}